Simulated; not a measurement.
{"material": "amorphous C₈₀B₁₅Si₅ at 2.995 g/cm³", "nominal_atomic_percent": {"B": 15.0, "C": 80.0, "Si": 5.0}, "how_its_cells_were_made": "Learned potentials (NEPs) cooled 6 melts of about 100 atoms (starting temperature 4600 to 5100 K) at 11 to 660 K/ps, at the stated density. Of several coolings of each, the amorphous one of lowest energy was annealed by the learned potential PET-MAD. The amorphous ones were 6 from NEP89. VASP, in r²SCAN+rVV10 without spin, then relaxed each glass's atoms at 0 K. Springs hindered gas molecules from forming while it was hot. The density is an input. So fast a quench leaves far more dangling bonds than a real film has, and the composition may really crystallise or unmix.", "cells": 6, "density": {"method": "It's an input.", "g_per_cm3": 2.99}, "pressure": {"method": "The static pressure at that density, in r²SCAN+rVV10 by our DFT code.", "known_error": "It was within 1.5 GPa of VASP's in 19 films. It depends on the quench, and isn't a prediction of a deposited film's stress.", "gpa": 5.5}, "thermal_conductivity": {"method": "Calculated by the harmonic theory of Allen and Feldman, in r²SCAN+rVV10 without spin, by our plane-wave PAW DFT code. That relaxed each cell's atoms again at its volume, to 0.003 eV/Å, and found its force constants by perturbation theory, at 500 eV and the k-point (¼, ¼, ¼). They were interpolated to 4×4×4 wavevectors, with the long-ranged forces of the Born charges. Those forces are left out in cells 1, 2, 3 and 4, where the filled and empty levels at that k-point, which may be a defect's, lie within 0.5 eV, and the levels there are smeared by 0.05 eV. A mode's diffusivity sums its couplings to the others by the heat flux, and we gave that sum's delta function a Gaussian's standard deviation of 2.6 to 2.8 meV, which is four spacings of the lower half of the modes. The modes have Bose–Einstein statistics, and the structure is frozen at every temperature. Anharmonicity, the long free paths of sound waves, any electrons' heat and a film's interfaces are left out.", "known_error": "It failed its check, and can read far too low. For 17 films of silicon nitride, silicon and carbon at room temperature, it gave a median 0.7 of the measured value, and 0.4 to 1.0 for eight in ten. It told them apart no better than one constant does. Hydrogenated silicon came out at a third of the measured value, and a bulk diamond-like carbon at under a tenth. Three carbon films read 0.8 to 1.5 at room temperature, and 0.4 to 0.9 at 100 K.", "numerical_tests": "In tests on ten networks' cells, more k-points moved the value at 300 K by 1% or less, and the Born charges' forces by up to 3%. Twice the atoms raised silicon's by 11%. VASP's force constants, with our own sum, agreed within about 1% in one cell.", "cautions": ["Some of these results are doubtful; see the notes after them."], "at_300_k_w_per_m_k": 1.87, "its_standard_error_over_the_cells": 0.04, "by_cell_at_300_k_w_per_m_k": {"1": 2.07, "2": 1.82, "3": 1.83, "4": 1.83, "5": 1.84, "6": 1.81}, "thermal_diffusivity_at_300_k_mm2_per_s": 0.848, "by_temperature_w_per_m_k": {"100 K": 0.425, "150 K": 0.813, "200 K": 1.21, "250 K": 1.56, "300 K": 1.87, "400 K": 2.31, "500 K": 2.6, "600 K": 2.79}, "notes_on_the_results": {"cautions": ["In cells 1, 2, 4 and 6, halving or doubling the Gaussian changes the value at 300 K by 10 to 14%.", "In every cell, halving or doubling the Gaussian changes the value at 100 K by 31 to 42%."]}}, "minimum_thermal_conductivity": {"method": "Cahill and Pohl's formula, for comparison, with the speeds of sound from Voigt's averages of VASP's r²SCAN+rVV10 elastic constants. For those a learned potential proposed how the ions follow a strain.", "known_error": "For 17 films, the value at 300 K was a median 0.75 of the measured one, and 0.55 to 1.5 for eight in ten. It told them apart no better than one constant does.", "longitudinal_and_transverse_speeds_km_per_s": [14.1, 8.61], "at_300_k_w_per_m_k": 1.9, "at_high_temperature_w_per_m_k": 4.8}, "thermodynamics": {"method": "Our harmonic sums over the same r²SCAN+rVV10 modes of our DFT code, at constant volume.", "known_error": "They weren't checked against measurements. They leave out anharmonicity, expansion, the glass transition and the configurational entropy.", "heat_capacity_j_per_g_k": {"100 K": 0.0853, "150 K": 0.218, "200 K": 0.384, "250 K": 0.562, "300 K": 0.735, "400 K": 1.03, "500 K": 1.26, "600 K": 1.42}, "vibrational_entropy_at_300_k_j_per_k_and_mole_of_atoms": 5.0, "zero_point_energy_mev_per_atom": 153.0}, "vibrations": {"method": "Our sums over the same harmonic r²SCAN+rVV10 modes and Allen–Feldman diffusivities of our DFT code, with the cells pooled. A participation ratio is 1 where all atoms share a mode's energy equally.", "known_error": "They weren't checked against measurements. In four cells of various glasses, VASP's wavenumbers agreed within about 5 cm⁻¹ (root mean square). So small a cell describes the lowest band poorly, and overstates a localised mode's participation ratio.", "columns": ["per cent of the modes", "their mean diffusivity in mm²/s", "per cent of the conductivity at 300 K", "their mean participation ratio at Γ", "per cent of the infrared intensity at Γ, by the Born charges of cells 5 and 6"], "by_wavenumber_per_cm": {"0 to 100": [0.1, 5.422, 2.3, null, 0.0], "100 to 200": [1.4, 2.854, 12.1, 0.09, 0.7], "200 to 300": [3.9, 1.368, 15.1, 0.27, 3.7], "300 to 400": [6.2, 0.976, 15.2, 0.34, 4.8], "400 to 500": [7.5, 0.889, 14.6, 0.46, 4.6], "500 to 600": [8.9, 0.82, 13.4, 0.49, 7.0], "600 to 700": [9.6, 0.735, 10.5, 0.51, 7.3], "700 to 800": [9.9, 0.64, 7.5, 0.51, 8.0], "800 to 900": [9.7, 0.512, 4.6, 0.44, 11.3], "900 to 1000": [9.9, 0.357, 2.5, 0.39, 10.6], "1000 to 1100": [9.9, 0.25, 1.3, 0.35, 8.9], "1100 to 1200": [9.0, 0.158, 0.6, 0.29, 10.2], "1200 to 1300": [6.7, 0.083, 0.2, 0.18, 9.0], "1300 to 1400": [3.7, 0.042, 0.0, 0.1, 5.4], "1400 to 1500": [1.9, 0.014, 0.0, 0.04, 4.8], "1500 to 1600": [1.0, 0.008, 0.0, 0.04, 1.6], "1600 to 1700": [0.5, 0.003, 0.0, 0.03, 2.0], "1700 to 1800": [0.1, 0.0, 0.0, 0.02, 0.0]}}, "run_times": ["r²SCAN+rVV10 relaxation, perturbation theory and Allen–Feldman sums in our DFT code, 4 runs (97 to 104 atoms): 232 to 362 s each on 16 vCPUs (AMD EPYC).", "r²SCAN+rVV10 relaxation, perturbation theory with a field and Allen–Feldman sums in our DFT code, 2 runs (97 to 103 atoms): 381 to 394 s each on 16 vCPUs (AMD EPYC)."]}